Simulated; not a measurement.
{"formula": "CrSbI6", "space_group": "C2", "property": "magnetic ground state among collinear orders", "method": {"name": "r²SCAN+U+rVV10 (U = 1 eV on Cr)", "program": "dft", "known_error": "On oxides and halides with a U in our tests, it told rightly whether a magnet has a net moment or is an antiferromagnet in 158 of 184, missed measured ordered moments by 0.3 μB on average, and gave an order to 10 of 11 that really have none. Its competing phases and elements may have used any of our builds. Put on one zero, their energies agreed within 0.13 meV per atom in nine of ten, but about one magnetic run in fifty ended in another state."}, "notes": ["The moments are spins alone, and a site's is that within a sphere whose radius is about 0.4 of its atom's shortest bond.", "A label such as I1 counts that element's sites, in the structure's order.", "The values with spin–orbit coupling rest on a further run, with no atom moved and the spins started along c. All the others leave it out.", "In our tests on five chlorides and bromides, the gap in r²SCAN with a U was up to 1.5 eV too narrow."], "caution": "Some of these results are doubtful; see the notes after them.", "values": {"magnetic_order": "ferromagnetic", "kind_of_order_is_decided_in_this_method": true, "net_moment_μB_per_formula_unit": 3.0, "magnetisation_T": 0.11, "site_moments_μB": {"Cr": 3.18, "I1": -0.05, "I2": -0.05, "I3": -0.05}, "with_spin_orbit": {"sizes_of_spin_moments_μB": {"Cr": 3.2}, "net_spin_moment_μB_per_formula_unit": 3.03}, "without_it_on_the_same_k_points": {"sizes_of_spin_moments_μB": {"Cr": 3.18}, "net_spin_moment_μB_per_formula_unit": 3.0}, "list_of_orders": [{"order": "parallel spins", "energy_meV_per_magnetic_atom": 0}, {"order": "spins opposed in none of the Cr–Cr pairs at 7.16 Å and 2/3 at 7.23 Å", "energy_meV_per_magnetic_atom": 0.9}, {"order": "spins opposed in all of the Cr–Cr pairs at 7.16 Å and none at 7.23 Å", "energy_meV_per_magnetic_atom": 1.2}, {"order": "spins opposed in all of the Cr–Cr pairs at 7.16 Å and 2/3 at 7.23 Å", "energy_meV_per_magnetic_atom": 2.6}]}, "structure": {"cell": {"a": 7.218, "b": 12.526, "c": 7.165, "beta": 109.21}, "sites": [["Cr", "2a", 0, 0, 0], ["Sb", "2a", 0, 0.6668, 0], ["I", "4c", 0.2331, 0.8476, 0.2478], ["I", "4c", 0.2302, -0.0014, 0.7605], ["I", "4c", 0.2312, 0.1537, 0.2445]], "relaxed_in": "r²SCAN+U+rVV10 (U = 1 eV on Cr)", "starting_structure": "a calculated one from the Open Quantum Materials Database"}, "ground_state": {"method": "r²SCAN+U+rVV10", "program": "dft", "energy_above_hull_meV_per_atom": 19}, "notes_on_the_results": {"notes": ["By their coarse meshes of k-points, the list's energies can be several meV off.", "This is the lowest state found from ten collinear starts. The list's distances and energies, per Cr, are from rougher runs with fewer k-points, on the structure relaxed from parallel spins. With the full k-points, and relaxed only where that promised a gain, the best other state lies 1.0 meV per Cr higher."]}}